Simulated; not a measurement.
{"formula": "Cr6GaGe", "space_group": "Pm-3", "property": "magnetic ground state among collinear orders", "method": {"name": "r²SCAN", "program": "dft", "known_error": "On metals of V to Ni other than oxides and halides in our tests, it told rightly whether a magnet has a net moment or is an antiferromagnet in 82 of 96, made strong magnets' net moments 14% too large on average, and gave moments to 13 of 22 that have no magnetic order. Its competing phases and elements may have used any of our builds. Put on one zero, their energies agreed within 0.13 meV per atom in nine of ten, but about one magnetic run in fifty ended in another state."}, "notes": ["The moments are spins alone, and a site's is that within a sphere whose radius is about 0.4 of its atom's shortest bond.", "r²SCAN puts the magnetic metals Cr, Fe and Co too low in energy beside many of their compounds, so one that has been made can seem unstable, most of all where that element is among its competing phases.", "Plain r²SCAN's moments in the antiferromagnetic metals that we tested were about right where the measured ones are large, but 1 to 2 μB too high where those are about 2 μB or less. Plain r²SCAN also gives moments, small or large, to many metals that have no magnetic order."], "caution": "Some of these results are doubtful; see the notes after them.", "structure": {"cell": {"a": 4.715}, "sites": [["Cr", "6f", 0.2506, 0, 0.5], ["Ga", "1a", 0, 0, 0], ["Ge", "1b", 0.5, 0.5, 0.5]], "relaxed_in": "r²SCAN", "starting_structure": "a calculated one from the Open Quantum Materials Database"}, "values": {"magnetic_order": "antiferromagnetic", "kind_of_order_is_decided_in_this_method": true, "net_moment_μB_per_formula_unit": 0.0, "site_moments_μB": {"Cr": [2.28, -2.28]}, "list_of_orders": [{"order": "the ground state's order (spins opposed in all of the Cr–Cr pairs at 2.36 Å and half at 2.89 Å)", "energy_meV_per_magnetic_atom": -233}, {"order": "spins opposed in 2/3 of the Cr–Cr pairs at 2.36 Å and 2/3 at 2.89 Å", "energy_meV_per_magnetic_atom": -111}, {"order": "spins opposed in half of the Cr–Cr pairs at 2.36 Å and half at 2.89 Å (1.0 μB on Cr)", "energy_meV_per_magnetic_atom": -14.6}, {"order": "spins opposed in half of the Cr–Cr pairs at 2.36 Å and half at 2.89 Å (0.9 μB on Cr)", "energy_meV_per_magnetic_atom": -10.0}, {"order": "no moments", "energy_meV_per_magnetic_atom": 0}]}, "ground_state": {"method": "r²SCAN", "program": "dft", "energy_above_hull_meV_per_atom": 79}, "notes_on_the_results": {"notes": ["By their coarse meshes of k-points, the list's energies can be several meV off.", "Spins are opposed in all of the Cr–Cr pairs at 2.36 Å and in half at 2.89 Å. The spins form alternating (111) layers, 1.4 Å apart.", "This is the lowest state found from 26 collinear starts. The list's distances and energies, per Cr, are from rougher runs with fewer k-points, on one structure close to the final one. With the two compared states relaxed and with the full k-points, this state lies 111 meV per Cr below the state without moments. The list leaves out further states, from −2.7 up.", "In its magnetic order, a distortion strains the crystal by up to 1.1%, which is averaged out in the structure that is given."]}}